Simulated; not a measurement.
{"formula": "SrLaAgSe2S", "space_group": "Cmcm", "property": "spin–orbit splittings at the band edges", "method": {"name": "r²SCAN with spin–orbit coupling", "program": "dft", "known_error": "In our tests on 11 semiconductors with no atom heavier than tellurium, r²SCAN's split-off energies were typically 5% under the measured ones (in Carrier and Wei, arXiv:cond-mat/0403409), while its gaps are usually too narrow, and its spin splittings have had only one test against measurement (Sakano et al., arXiv:1205.3005)."}, "notes": ["The bands, and so the gap, were made self-consistent with spin–orbit coupling, with no atom moved.", "The crystal has an inversion, which with time reversal keeps every level twofold, so no band's spins are split.", "Coordinates of k are in the reciprocal axes of the conventional cell.", "The remaining notes are on the crystal's structure and ground state.", "r²SCAN+rVV10 puts Cu's and Ag's filled d levels too high, so such a compound's gap is typically 0.6 to 1.1 eV too narrow, and can close."], "values": {"r²SCAN_gap_without_the_coupling_eV": 1.95, "r²SCAN_gap_with_the_coupling_eV": 1.92, "valence_top_at": "Γ", "conduction_bottom_at": "zone-boundary point k = (0, 1, 0)", "valence_split_off_energy_eV": 0.16, "valence_spin_splitting_meV": 0, "valence_spin_splitting_coefficient_α_eV_Å": 0, "conduction_spin_splitting_meV": 0, "conduction_spin_splitting_coefficient_α_eV_Å": 0}, "structure": {"cell": {"a": 4.251, "b": 13.63, "c": 10.77}, "sites": [["Ag", "4c", 0, 0.4772, 0.25], ["Sr", "4c", 0, 0.7426, 0.25], ["La", "4a", 0, 0, 0], ["Se", "8f", 0, 0.352, 0.065], ["S", "4c", 0, 0.0852, 0.25]], "relaxed_in": "r²SCAN+rVV10", "starting_structure": "a calculated one from the Open Quantum Materials Database"}, "ground_state": {"method": "r²SCAN+rVV10", "program": "dft", "energy_above_hull_meV_per_atom": 26, "magnetic_order": "none"}, "notes_on_the_results": {"notes": ["Without the coupling, the valence edge at Γ has three levels within 68 meV. With it, the second pair of levels there lies 22 meV lower than the first, and the third 175 meV lower. That fits one threefold level which the crystal field has split, with a split-off energy of 157 meV, though the levels' orbitals weren't examined.", "Without the coupling, the conduction edge isn't a threefold level that lies clear of the other bands, so it gets no split-off energy."]}, "run_times": {"this_property": ["r²SCAN single point, 2 runs (12 atoms): 12 s (48 k-points) and 20 s (144 k-points) on 4 vCPUs (AMD EPYC).", "r²SCAN single point with band energies, 2 runs (12 atoms, 48 k-points): 16 s (bands at 16 k-points) and 19 s (bands at 52 k-points) on 4 vCPUs (AMD EPYC).", "r²SCAN+SOC single point with band energies (12 atoms, 48 k-points, with a search for the band edges over many further k-points): 26 s on 16 vCPUs (AMD EPYC).", "Together these used 11 vCPU-minutes."]}}